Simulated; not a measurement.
{"formula": "La3AgGeS7", "space_group": "P6_3", "property": "Seebeck coefficient against doping and temperature", "of": {"carriers": "electrons"}, "method": {"name": "Boltzmann equation at a constant relaxation time, on r²SCAN's bands with spin–orbit coupling", "program": "The DFT code and BoltzTraP2 26.3.1", "known_error": "In our only tests with gaps over 1 eV in r²SCAN, on three oxides and TiCoSb, whose gaps reach 2.2 eV, it fell short of all 14 measured coefficients, typically by a third. Our checks add no k-points between the lines that a note describes, so a value can occasionally be off by several times what they show, above all where many bands cross near an edge, as in a supercell."}, "notes": ["Each mass is that of one parabolic band with as many electrons and the same conductivity or Seebeck coefficient.", "The values without an axis are for grains of all orientations side by side.", "While one sign of carrier conducts, the coefficient depends on how the relaxation time changes with energy, and not on its length. The second set of values has scattering in proportion to the density of states, which in doped crystals missed measurements by more, nearly always falling short, and sometimes had the wrong sign.", "The highest power factor is sought among the dopings of 10¹⁷ to 10²¹ per cm³ that give the coefficient the carriers' own sign, and leave the Fermi level within 0.5 eV of the gap.", "Doping only moves the Fermi level in the static crystal's bands, which is crude at 10²¹ per cm³. Phonon drag and polarons are left out, and whether the crystal can be so doped or so heated isn't calculated.", "The remaining notes are on the crystal's structure and ground state.", "r²SCAN puts Cu's and Ag's filled d levels too high, so such a compound's gap is typically 0.6 to 1.1 eV too narrow, and can close."], "values": {"net_doping_per_cm3": [1e+18, 1e+19, 1e+20, 1e+21], "seebeck_coefficient_microvolt_per_K": {"300 K": [-572, -374, -185, -57], "600 K": [-655, -457, -262, -90], "900 K": [-700, -502, -305, -118]}, "seebeck_coefficient_with_scattering_by_density_of_states_microvolt_per_K": {"300 K": [-531, -335, -158, -6], "600 K": [-610, -412, -217, -32], "900 K": [-651, -452, -255, -65]}, "seebeck_coefficient_by_axis_microvolt_per_K": {"a": {"300 K": [-558, -360, -169, -45], "600 K": [-634, -436, -240, -73], "900 K": [-680, -482, -285, -102]}, "c": {"300 K": [-583, -386, -196, -62], "600 K": [-668, -470, -275, -98], "900 K": [-711, -513, -315, -125]}}, "conductivity_over_relaxation_time_1e18_per_ohm_m_s": {"300 K": [0.023, 0.23, 2.2, 19], "600 K": [0.02, 0.2, 2.0, 16], "900 K": [0.017, 0.17, 1.7, 14]}, "conductivity_over_relaxation_time_by_axis_1e18_per_ohm_m_s": {"a": {"300 K": [0.015, 0.15, 1.4, 8.9], "600 K": [0.012, 0.12, 1.1, 7.5], "900 K": [0.0089, 0.089, 0.85, 6.1]}, "c": {"300 K": [0.038, 0.38, 3.8, 40], "600 K": [0.038, 0.38, 3.7, 34], "900 K": [0.033, 0.33, 3.3, 29]}}, "fermi_level_above_the_conduction_band_bottom_eV": {"300 K": [-0.11, -0.05, 0.02, 0.19], "600 K": [-0.27, -0.15, -0.02, 0.16], "900 K": [-0.46, -0.28, -0.1, 0.13]}, "conductivity_mass_in_electron_masses": {"300 K": [1.2, 1.2, 1.3, 1.5], "600 K": [1.4, 1.4, 1.4, 1.7], "900 K": [1.6, 1.7, 1.7, 2.1]}, "seebeck_mass_in_electron_masses": {"300 K": [1.8, 1.8, 1.8, 1.9], "600 K": [1.7, 1.7, 1.7, 1.6], "900 K": [1.7, 1.7, 1.6, 1.5]}, "highest_power_factor_over_relaxation_time_1e10_W_per_m_K2_s": {"300 K": 7.7, "600 K": 18, "900 K": 23}, "doping_at_that_power_factor_per_cm3": {"300 K": 1e+20, "600 K": 4e+20, "900 K": 5e+20}, "seebeck_coefficient_at_that_power_factor_microvolt_per_K": {"300 K": -156, "600 K": -159, "900 K": -178}, "gap_of_these_bands_eV": 2.27}, "structure": {"cell": {"a": 10.502, "c": 5.877}, "sites": [["Ag", "2a", 0, 0, 0], ["La", "6c", 0.1238, 0.359, 0.0424], ["Ge", "2b", "1/3", "2/3", 0.6284], ["S", "2b", "1/3", "2/3", 0.2566], ["S", "6c", 0.0908, 0.2646, 0.5275], ["S", "6c", 0.1114, 0.5892, 0.7787]], "relaxed_in": "r²SCAN", "starting_structure": "a calculated one from the Materials Project"}, "ground_state": {"method": "r²SCAN", "program": "dft", "energy_above_hull_meV_per_atom": 0, "magnetic_order": "none"}, "notes_on_the_results": {"notes": ["The bands have a gap of 2.27 eV, against a gap of 2.29 eV without spin–orbit coupling. r²SCAN puts empty f bands too low and filled ones too high, so these results would be unreliable if the narrow f bands of La lay near a band edge, which this calculation doesn't tell.", "Within 0.3 eV of their bottom, the conduction bands have minima at K (2 valleys), at a point near k = (0, 0, 0.35) (2 valleys, 0.13 eV higher) and at H (one valley, 0.27 eV higher). Here k is in the reciprocal axes of the conventional cell. Valleys with a barrier of under 15 meV between them count as one. Where two bands cross, the interpolation can make the crossing look like a valley.", "The sums count the calculated bands' states within 1.2 eV of the band edges, with BoltzTraP2's limit on the Fermi function's argument (fd._FD_XMAX) set to 60. For the second set, our script finds the mean squared velocity at each energy in bins of 0.005 meV, on up to eight randomly shifted k-meshes.", "BoltzTraP2 interpolated the bands from 198 k-points that symmetry leaves distinct, and misses further points near the edges by about 2 meV. The crystal's lattice planes lie up to 9.1 Å apart, so each k-point near a band edge was put on a line of 16 across the zone, at right angles to those planes. As a check, the sums were repeated with lines of half as many, with other random shifts. That changes the given tables of Seebeck coefficients and conductivities by 2% or less, with a coefficient's size taken as at least 86 μV/K and at most 500."]}, "run_times": {"this_property": ["r²SCAN+SOC single point with band energies, 3 runs (24 atoms, 36 k-points): from 54 s (bands at 6 k-points) to 4.4 min (bands at 68 k-points) on 16 vCPUs (Intel Xeon), summing to 7.0 min.", "r²SCAN+SOC single point with band energies (24 atoms, 36 k-points, bands at 146 k-points): 10 min on 16 vCPUs (Intel Xeon).", "BoltzTraP2, band interpolation and Boltzmann transport, 2 runs (24 atoms, 70 bands): 43 s (198 irreducible k-points) and 47 s (102 irreducible k-points) on 4 vCPUs (AMD EPYC).", "BoltzTraP2, band interpolation and search for valleys (24 atoms, 70 bands, 58 irreducible k-points): 4 s on 4 vCPUs (AMD EPYC).", "Together these used 4.7 vCPU-hours."]}}